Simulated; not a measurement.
{"formula": "Ba8Sb", "space_group": "I4/mmm", "property": "magnetic moments under pressure", "method": {"name": "r²SCAN, from cells of slightly less and more volume with the shape and atoms relaxed, at 0 K", "program": "dft", "known_error": "In our tests of r²SCAN on three strongly magnetic metals, the net moment's fall with pressure was within 12% of the measured one in two of them, but three times too small in YFe₂, and in 29 crystals whose d ln m/d ln V was 1 or more, another meta-GGA found no magnetic order in half, and typically differed by a factor of two in the rest."}, "notes": ["The values leave out spin–orbit coupling."], "caution": "Some of these results are doubtful; see the notes after them.", "structure": {"cell": {"a": 14.534, "c": 4.861}, "sites": [["Ba", "8h", 0.3609, 0.3609, 0], ["Ba", "8i", 0.3361, 0, 0], ["Sb", "2a", 0, 0, 0]], "relaxed_in": "r²SCAN", "starting_structure": "a calculated one from the Alexandria database"}, "values": {"log_moment_slope_with_log_volume": 0.32, "hydrostatic_bulk_modulus_GPa": 9.0}, "ground_state": {"method": "r²SCAN", "program": "dft", "energy_above_hull_meV_per_atom": 93, "magnetic_order": "antiferromagnetic"}, "notes_on_the_results": {"notes": ["With 2% less and more volume (steps of 0.02 in ln V), and the shape and atoms relaxed, in the same magnetic order, the pressure changes by +0.19 and −0.17 GPa, which is a bulk modulus of 9.0 GPa. Each 1% of volume changes a by 0.47% and c by 0.06%.", "The integral of the spin density's size, which is 0.48 μB per atom, changes by −0.73% when squeezed and by +0.56% when stretched, so d ln m/d ln V is 0.32.", "Its elastic constants didn't settle whether the structure is mechanically stable, and these results are for it with its symmetry kept.", "The remaining notes are on the crystal's structure and ground state.", "Only some starts reach its moments, and DFT often gives such a metal moments that the real one lacks, so this one's may not be real.", "In its magnetic order, a distortion strains the crystal by up to 0.7% and shifts atoms by up to 0.04 Å, which is averaged out in the structure that is given."]}, "run_times": {"this_property": ["r²SCAN relaxation in a fixed cell, 6 runs (18 atoms, 96 k-points, spin-polarised): from 68 s (2 steps) to 5.1 min (4 steps) on 16 vCPUs, summing to 13 min."]}}